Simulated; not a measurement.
{"formula": "Zr2RuAl3", "space_group": "R-3m", "property": "relaxed structure and formation energy", "method": {"name": "r²SCAN", "program": "dft", "known_error": "On alloys and other crystals with few anions or none in our tests, it missed measured formation enthalpies by 0.05 eV per atom and volumes by 1.5% on average. Its competing phases and elements may have used any of our builds. Put on one zero, their energies agreed within 0.13 meV per atom in nine of ten, but about one magnetic run in fifty ended in another state."}, "notes": ["A learned potential took the relaxation's first steps, and DFT finished it. No distortion of lower symmetry was looked for, except any that an order of spins or orbitals brings, so the crystal may be unstable against one.", "The hull is built from a list of measured and predicted phases of these elements, in the same method. Most of those were relaxed by a learned potential and then loosely by DFT, which in a few left the potential's cell as it was.", "In our tests the cohesive energies of 22 transition metals missed by 0.4 eV per atom on average, and a compound carries its elements' errors in proportion.", "The states at the Fermi level are averaged over about 0.1 eV.", "The formation energy is relative to ω-Zr (lower in r²SCAN than its usual form), hcp Ru and fcc Al."], "caution": "Some of these results are doubtful; see the notes after them.", "structure": {"cell": {"a": 5.276, "c": 12.753}, "sites": [["Zr", "6c", 0, 0, 0.3712], ["Ru", "3a", 0, 0, 0], ["Al", "9d", 0.5, 0, 0.5]], "relaxed_in": "r²SCAN", "before_relaxation": {"source": "a calculated one from the Alexandria database", "space_group": "R-3m", "cell": {"a": 5.299, "c": 12.775}, "sites": [["Zr", "6c", 0, 0, 0.3706], ["Ru", "3a", 0, 0, 0], ["Al", "9d", 0.5, 0, 0.5]]}}, "values": {"formation_energy_eV_per_atom": -0.666, "energy_above_hull_meV_per_atom": 24, "cohesive_energy_eV_per_atom": 5.41, "band_gap_eV": 0.0, "states_at_fermi_level_per_eV_per_atom": 0.84, "unenhanced_sommerfeld_coefficient_mJ_per_K2_per_mol_of_atoms": 1.99, "density_g_per_cm3": 5.91, "volume_Å3_per_atom": 17.08, "magnetic_order": "none", "kind_of_order_is_decided_in_this_method": false, "list_of_orders": [{"order": "parallel spins", "energy_meV_per_magnetic_atom": -1.5}, {"order": "no moments", "energy_meV_per_magnetic_atom": 0}], "dimensions_of_bonding": 3, "is_polar": false, "nearest_neighbours_Å": {"Ru–Al": 2.61, "Zr–Al": 3.02}, "neighbours": {"Zr": "9 Al (3 at 3.02 and 6 at 3.11 Å), 3 Ru at 3.08 Å and 4 Zr (3 at 3.20 and 1 at 3.29 Å)", "Ru": "6 Al at 2.61 Å and 6 Zr at 3.08 Å [icosahedron]", "Al": "2 Ru at 2.61 Å, 4 Al at 2.64 Å and 6 Zr (2 at 3.02 and 4 at 3.11 Å) [icosahedron]"}, "lowest_mixture_of_other_formulas": [{"formula": "Zr6Ru5Al7", "space_group": "P6_3/mcm", "share_of_atoms": 0.6, "formation_energy_eV_per_atom": -0.745, "structure_is_by_analogy": true}, {"formula": "ZrAl2", "space_group": "P6_3/mmc", "share_of_atoms": 0.4, "formation_energy_eV_per_atom": -0.607, "structure_is_from": "the Materials Project"}], "energy_above_that_mixture_meV_per_atom": 24}, "notes_on_the_results": {"notes": ["Another structure of this formula, one from OQMD in space group P6_3/mmc, lies 20 meV per atom below the crystal. That structure has a formation energy of −0.686 eV per atom and 17.1 Å³ per atom, and is listed with 12 atoms in its primitive cell. On its own mesh of k-points, that structure's gap is zero in r²SCAN.", "The magnetic order is undecided, since the lowest states are too close to rank with confidence. One of them has a net moment of 0.5 μB per formula unit, and the values are for another.", "This is the lowest state found from eight collinear starts. The list's distances and energies, per Zr, are from rougher runs with fewer k-points, on the structure relaxed from parallel spins. The differences below zero are too small for those runs to tell, and the lowest had no final run."]}, "run_times": {"relaxation_and_ground_state": ["The learned potential PET-MAD, first guess at the structure, which DFT may not use (6 atoms): 11 s on 4 vCPUs (Intel Xeon).", "r²SCAN single point, 10 runs: from 4 s (6 atoms, 7×7×7 k-mesh, light settings) to 23 s (12 atoms, 200 k-points, spin-polarised, light settings) on 4 vCPUs (AMD EPYC), summing to 87 s.", "r²SCAN single point, 2 runs (12 atoms, 200 k-points, spin-polarised, light settings): 26 to 27 s each on 16 vCPUs.", "r²SCAN relaxation (6 atoms, 7×7×7 k-mesh, 5 steps): 14 s on 4 vCPUs (AMD EPYC).", "r²SCAN single point with band energies (6 atoms, 432 k-points, bands at 247 k-points): 10 s on 4 vCPUs (AMD EPYC).", "Together these used 22 vCPU-minutes."]}}